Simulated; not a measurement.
{"formula": "RbTl2ErBr6", "space_group": "R3", "property": "refractive index and optical absorption", "method": {"name": "r²SCAN+rVV10 by independent particles, moved to HSE06's gap, without excitons, local fields, phonons or spin–orbit coupling", "program": "our DFT code", "known_error": "We have no test with 4f electrons held in the core, and in our tests on 54 other crystals with direct gaps over 1.2 eV, it missed the refractive index measured below the gap by 3% on average."}, "notes": ["The 4f electrons of Er are held in the core, so every transition from or to them is missing, and the real crystal can absorb light below these onsets.", "The onsets share the error of HSE06's gap. In our tests on ten halides of Tl or Pb, HSE06 without spin–orbit coupling missed the measured gap by 0.3 eV on average, either way.", "In our tests on five halides of Tl or Pb, HSE06's gap with the coupling was 0.4 to 1.0 eV narrower than the measured one.", "Coordinates of k are in the reciprocal axes of the conventional cell.", "The remaining notes are on the crystal's structure and ground state.", "Er is calculated as trivalent, with its 4f electrons held in the core, so their moment and levels are left out. Its PAW file is pslibrary's, regenerated with an added f projector that was set by agreement with VASP.", "The gap in r²SCAN+rVV10 is usually too narrow, but the 4f levels that are left out, above all Pr's and Tb's, can really lie inside a wide gap, and make the real one narrower still.", "With spin–orbit coupling a gap in r²SCAN+rVV10 is usually too narrow, so it needn't be nearer the real one than the gap without.", "The ground state's values with spin–orbit coupling are our DFT code's without it, plus the changes that VASP finds in r²SCAN, since our DFT code can't add it with our PAW files that hold 4f electrons in the core."], "caution": "Some of these results are doubtful; see the notes after them.", "structure": {"cell": {"a": 8.211, "c": 19.184}, "sites": [["Rb", "3a", 0, 0, 0], ["Tl", "3a", 0, 0, 0.2155], ["Tl", "3a", 0, 0, 0.7353], ["Er", "3a", 0, 0, 0.5151], ["Br", "9b", 0.0016, 0.7356, 0.6052], ["Br", "9b", 0.0766, 0.3628, 0.105]], "relaxed_in": "r²SCAN+rVV10", "starting_structure": "a calculated one from the Alexandria database"}, "values": {"refractive_index_at_long_wavelengths": 1.88, "electronic_permittivity": 3.54, "refractive_index_at_589_nm": 1.94, "refractive_index_at_589_nm_by_polarisation": {"across c": 1.95, "along c": 1.91}, "birefringence_at_long_wavelengths": 0.039, "birefringence_at_589_nm": 0.046, "abbe_number": 22, "onset_of_direct_absorption_at_1_per_μm_eV": 4.99, "onset_above_band_gap_eV": 0.16, "onset_of_direct_absorption_at_10_per_μm_eV": 4.99, "direct_absorption_at_589_nm_per_μm": 0, "efficiency_of_an_ideal_solar_cell_0.5_μm_thick_by_direct_absorption_percent": 0.0}, "ground_state": {"method": "r²SCAN+rVV10", "program": "our DFT code", "energy_above_hull_meV_per_atom": 38, "magnetic_order_without_4f_moments": "none"}, "notes_on_the_results": {"notes": ["Every transition is moved up by 0.57 eV, which makes the least direct gap 4.99 eV, as in HSE06. The band gap in HSE06 is 4.83 eV, and without phonons nothing is absorbed between the two.", "The transition across r²SCAN+rVV10's least direct gap, at a point near k = (0.14, 0.2, 1.26), is allowed: its Kane energy 2|p|²/m is 1.01 eV, as a mean over polarisations (1.0 across c and 0.95 along c).", "Up to 12 eV, the mean ε₂, smoothed by 0.1 eV, has peaks of 6.4 at 6.1 eV, 3.4 at 8.5 eV and 4.0 at 9.3 eV.", "Spin–orbit coupling, which is left out, narrows the least direct gap by an estimated 0.47 eV, and may move the onsets by as much.", "The remaining notes are on the crystal's structure and ground state.", "The crystal's relaxation moved far from the starting structure.", "The ground state's band edges weren't searched for again with spin–orbit coupling, so its gap with that may be too wide."]}, "run_times": {"this_property": ["Our DFT code, HSE06 single point with band energies (10 atoms, 16 k-points, bands at 4 k-points): 87 s on 16 vCPUs (Intel Xeon).", "Our DFT code, r²SCAN+rVV10 single point with independent-particle optics (10 atoms, 4×4×4 k-mesh, 113 bands, k·p interpolation between the k-points): 91 s on 4 vCPUs (Intel Xeon).", "Our DFT code, r²SCAN+rVV10 single point with independent-particle optics (10 atoms, 4×4×4 k-mesh, 1 k-point for the optics, 35 empty bands): 72 s on 4 vCPUs (Intel Xeon).", "Together these used 34 vCPU-minutes."]}}